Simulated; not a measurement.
{"material": "amorphous SiO₂/largely crystalline HfO₂ with an oxide layer of 75% Ti and 25% Be", "family": "dipole layers between amorphous silica and largely crystalline hafnia", "design": {"dopant": "Ti", "codopant": "Be", "share": 25}, "added_cations_1e14_per_cm2": {"Be": 1.81, "Ti": 5.44}, "method": "Learned potentials made this structure. NEP89 quenched the two films, and PET-MAD relaxed them, and then, with every mass set to 25 u, melted the middle of the stack at 5000 K, held it at 3200 K for 4.5 ps, cooled it to 1400 K in 9 ps and then to 100 K, and relaxed it. r²SCAN at 500 eV (PAW, Γ point, dipole correction) then relaxed it for up to 12 steps, towards 0.12 eV/Å. Atoms tagged 0 stayed where the potentials put them, and those tagged 2 moved as one body. The undoped stacks' and crystalline oxides' values were calculated beforehand in the DFT code, with the same PAW files. A threshold shift is the vacuum step of a blank, which is the same stack with a layer of HfO₂, less this stack's.", "check_against_measurements": "This method missed its check: for six elements, differences between mean shifts were 0.32 V off, where 0.25 was allowed and predicting no change gives 0.44. That supports a large change's direction, and not its size. The other quantities are unchecked. No measured shift was compared for Be. Measured with Ti alone, in other stacks: about +0.25 V for 1 nm of its oxide (Maeng et al., Applied Physics Letters 96, 082905, 2010).", "limits": "There is no silicon channel, gate metal or fixed charge, and the layer was put at the interface by hand. The potentials have no explicit long-range electrostatics. PET-MAD's energies favour large dipoles more than r²SCAN's do, so it probably exaggerates differences between layers. The slab's free faces can set its gap. The melt's height is fixed by an assumed volume for each oxide, which the added thickness mostly repeats.", "note": "This is one small glass. Its step scatters from glass to glass by 0.6 to 1.2 V, depending on the layer, so only the mean of many is a prediction. A state's shares are as the DFT code divides it among the atoms, and another division would give other shares.", "zero_of_the_shifts": "The blank only adds HfO₂ to HfO₂, which should shift nothing, yet its vacuum step lies 0.26 ± 0.05 V from that of the stack with no layer, for an unknown cause. So the zero of these shifts is unsure by about that much, and those from the blank were mostly more negative than the measured ones. This layer's mean shift is negative from the blank and positive from the stack with no layer, so the calculation doesn't show which way it moves a threshold.", "threshold_shift_of_all_cells_V": {"mean": -0.066, "standard_error": 0.066, "cells": 126, "mean_from_the_stack_with_no_layer": 0.199}, "r2SCAN": {"vacuum_step_hafnia_less_silica_eV": -1.135, "slab_gap_eV": 3.38, "highest_filled_state_shares": {"O": 0.95, "Si": 0.0, "Hf": 0.05, "Ti": 0.0, "Be": 0.0}, "lowest_empty_state_shares": {"O": 0.21, "Si": 0.0, "Hf": 0.02, "Ti": 0.77, "Be": 0.0}, "threshold_shift_V": 0.033, "largest_force_left_eV_per_angstrom": 0.108, "dopants": {"Be": {"effective_coordination_number": 3.23, "oxygen_bond_angstrom": 1.566, "share_of_its_oxygens_on_Si": 0.86, "share_of_its_oxygens_on_Hf": 0.14}, "Ti": {"effective_coordination_number": 4.11, "oxygen_bond_angstrom": 1.853, "share_of_its_oxygens_on_Si": 0.52, "share_of_its_oxygens_on_Hf": 0.35}}, "Si_O_Si_bridges": 41, "oxygens_on_one_Si": 14, "O_O_bonds": 0}, "structure_from_the_learned_potentials": {"cell_angstrom": [10.5, 10.5, 28.0], "elements": "O Si O Si O O Si Si O Si O Si O O O O Si O O O O Si Si O O O Si O O O O O Si O O O O Si O O O O Si O O Si Si Si O O O Si O O Si O O O O O O Si Si O O O O O Si Si Si Si O O O O O Hf O Hf O Hf O O O O Hf O O O Hf O O O Hf Hf O O O O O Hf O O O Hf O O O O O Hf Hf Hf Hf Hf Hf O O Hf O O O O Hf Hf O Hf O O Hf O Hf O O O O Hf Hf Hf O O O O Ti O Ti O O O O O O Ti Be O O Ti Ti O O O Ti O Be O", "tags": "1100011110000011101010000110011010101000100101000000110010011111111111001212111211112212122112111112212212221221121221222122121222221111221212111111111111111111111111", "positions_angstrom": [[3.503, 5.006, 11.644], [6.99, 1.216, 10.403], [5.775, 4.204, 5.263], [0.482, 7.724, 5.906], [7.397, 4.171, 7.273], [2.516, 3.681, 9.694], [4.755, 10.251, 11.36], [8.672, 2.082, 14.447], [5.692, 8.772, 15.085], [7.151, 4.893, 5.826], [1.87, 5.605, 8.141], [2.647, 4.184, 8.152], [4.549, 8.046, 6.164], [10.038, 4.964, 7.138], [6.868, 2.45, 9.349], [7.6, 5.257, 9.795], [6.516, 6.412, 9.47], [0.224, 9.252, 5.362], [7.441, 7.748, 9.536], [6.677, 8.81, 7.277], [3.642, 10.358, 12.586], [1.114, 0.074, 5.814], [10.056, 5.0, 5.506], [2.691, 8.866, 8.067], [0.391, 0.531, 7.183], [9.496, 3.73, 10.684], [2.597, 3.71, 11.328], [0.072, 7.45, 7.482], [1.223, 1.496, 5.033], [10.156, 5.994, 9.627], [0.357, 1.525, 11.627], [8.544, 4.627, 5.002], [2.829, 9.178, 9.664], [0.797, 4.043, 5.026], [1.302, 4.059, 12.315], [3.434, 2.932, 5.317], [7.039, 10.328, 9.558], [5.918, 7.465, 6.795], [4.088, 4.281, 7.416], [10.306, 6.548, 5.024], [7.718, 9.153, 13.198], [8.363, 1.619, 7.368], [0.286, 5.98, 8.162], [5.713, 4.313, 12.866], [2.669, 10.062, 5.868], [8.954, 6.445, 13.545], [9.507, 0.617, 7.99], [7.537, 9.067, 8.623], [5.611, 6.534, 8.087], [2.092, 7.518, 5.854], [8.942, 9.605, 8.095], [4.738, 3.371, 6.22], [8.184, 1.58, 11.431], [9.904, 1.023, 9.479], [7.131, 2.637, 7.757], [1.788, 3.089, 7.28], [9.021, 6.029, 11.973], [5.706, 2.26, 6.99], [6.842, 6.506, 5.858], [4.738, 6.92, 12.916], [4.066, 10.23, 9.893], [9.523, 2.458, 11.654], [4.917, 5.493, 12.15], [5.48, 6.296, 10.737], [3.235, 2.346, 11.794], [9.69, 9.683, 11.444], [5.723, 1.047, 11.409], [1.469, 9.953, 10.11], [0.178, 0.202, 10.669], [9.05, 5.271, 10.547], [1.808, 2.898, 5.642], [3.081, 8.616, 6.502], [2.07, 0.042, 19.309], [2.053, 8.993, 22.994], [1.103, 0.515, 17.035], [5.553, 8.991, 22.99], [9.051, 3.045, 15.674], [0.243, 6.834, 18.817], [0.981, 9.669, 13.292], [3.804, 2.593, 22.556], [3.14, 2.63, 16.955], [2.549, 1.252, 15.681], [7.082, 2.046, 14.165], [5.629, 3.828, 15.746], [3.806, 4.063, 21.165], [7.305, 4.061, 21.174], [5.751, 4.304, 17.683], [2.062, 6.55, 22.939], [3.866, 8.088, 17.437], [0.303, 4.066, 21.178], [7.303, 2.589, 22.561], [3.183, 7.984, 10.697], [5.468, 0.181, 19.368], [9.053, 6.549, 22.946], [3.697, 6.664, 18.85], [0.446, 1.342, 18.83], [3.832, 0.186, 17.252], [6.332, 8.19, 18.222], [1.967, 7.916, 19.083], [2.057, 3.741, 22.986], [7.307, 1.336, 20.975], [5.518, 9.436, 16.974], [3.812, 6.591, 20.98], [0.296, 1.34, 20.98], [3.801, 5.147, 17.529], [5.556, 5.18, 21.462], [0.301, 9.311, 21.18], [7.306, 6.589, 20.983], [9.164, 7.959, 18.797], [3.802, 9.311, 21.173], [9.051, 3.74, 22.994], [1.922, 4.108, 17.668], [9.026, 4.244, 17.294], [3.805, 7.842, 22.567], [3.754, 1.49, 18.855], [0.303, 7.844, 22.574], [9.053, 5.181, 21.47], [2.111, 2.674, 19.2], [5.554, 1.297, 22.926], [7.303, 7.841, 22.57], [3.802, 1.336, 20.974], [9.07, 0.605, 19.212], [7.305, 9.308, 21.176], [5.555, 6.547, 22.94], [2.181, 9.239, 17.525], [0.302, 2.593, 22.564], [0.075, 3.059, 17.879], [5.554, 10.425, 21.457], [0.305, 6.592, 20.988], [9.051, 8.992, 22.998], [2.052, 10.428, 21.463], [5.551, 3.739, 22.987], [7.529, 6.844, 18.9], [9.283, 0.595, 14.309], [9.885, 5.406, 14.424], [9.146, 5.355, 19.299], [2.052, 1.301, 22.931], [9.052, 10.428, 21.464], [7.152, 1.281, 18.78], [2.056, 5.182, 21.464], [7.602, 3.134, 18.119], [9.049, 1.298, 22.937], [0.87, 7.875, 16.713], [5.313, 2.712, 18.803], [6.313, 8.105, 13.565], [9.412, 2.984, 13.214], [0.787, 6.617, 15.321], [4.075, 1.846, 14.286], [6.849, 0.385, 17.073], [5.52, 8.863, 11.714], [7.395, 6.618, 13.922], [1.276, 2.256, 14.548], [2.031, 7.271, 14.234], [5.576, 3.014, 14.217], [3.525, 1.418, 12.882], [2.72, 9.716, 15.293], [5.592, 5.662, 19.305], [0.708, 3.86, 14.027], [2.486, 8.988, 13.66], [1.997, 5.41, 19.283], [1.652, 4.81, 15.337], [7.398, 5.578, 17.277], [9.494, 9.572, 13.281], [9.813, 7.764, 14.031], [4.538, 7.665, 11.375], [0.226, 5.531, 17.202]]}, "structure_after_r2SCAN": {"cell_angstrom": [10.5, 10.5, 28.0], "elements": "O Si O Si O O Si Si O Si O Si O O O O Si O O O O Si Si O O O Si O O O O O Si O O O O Si O O O O Si O O Si Si Si O O O Si O O Si O O O O O O Si Si O O O O O Si Si Si Si O O O O O Hf O Hf O Hf O O O O Hf O O O Hf O O O Hf Hf O O O O O Hf O O O Hf O O O O O Hf Hf Hf Hf Hf Hf O O Hf O O O O Hf Hf O Hf O O Hf O Hf O O O O Hf Hf Hf O O O O Ti O Ti O O O O O O Ti Be O O Ti Ti O O O Ti O Be O", "tags": "1100011110000011101010000110011010101000100101000000110010011111111111001212111211112212122112111112212212221221121221222122121222221111221212111111111111111111111111", "positions_angstrom": [[3.467, 5.053, 11.68], [6.985, 1.226, 10.377], [5.775, 4.204, 5.263], [0.482, 7.724, 5.906], [7.397, 4.171, 7.273], [2.527, 3.711, 9.687], [4.764, 10.267, 11.292], [8.704, 2.06, 14.354], [5.715, 8.936, 14.976], [7.151, 4.893, 5.826], [1.87, 5.605, 8.141], [2.647, 4.184, 8.152], [4.549, 8.046, 6.164], [10.038, 4.964, 7.138], [6.858, 2.472, 9.343], [7.581, 5.269, 9.808], [6.508, 6.422, 9.468], [0.224, 9.252, 5.362], [7.432, 7.756, 9.539], [6.677, 8.81, 7.277], [3.644, 10.409, 12.491], [1.114, 0.074, 5.814], [10.056, 5.0, 5.506], [2.691, 8.866, 8.067], [0.391, 0.531, 7.183], [9.474, 3.714, 10.596], [2.557, 3.774, 11.311], [0.072, 7.45, 7.482], [1.223, 1.496, 5.033], [10.142, 6.007, 9.624], [0.345, 1.522, 11.605], [8.544, 4.627, 5.002], [2.829, 9.209, 9.646], [0.797, 4.043, 5.026], [1.214, 4.137, 12.202], [3.434, 2.932, 5.317], [7.021, 10.338, 9.533], [5.918, 7.465, 6.795], [4.088, 4.281, 7.416], [10.306, 6.548, 5.024], [7.753, 9.14, 13.077], [8.363, 1.619, 7.368], [0.286, 5.98, 8.162], [5.783, 4.332, 12.694], [2.669, 10.062, 5.868], [8.894, 6.441, 13.54], [9.507, 0.617, 7.99], [7.537, 9.067, 8.623], [5.611, 6.534, 8.087], [2.092, 7.518, 5.854], [8.942, 9.605, 8.095], [4.738, 3.371, 6.22], [8.186, 1.559, 11.393], [9.917, 1.062, 9.456], [7.131, 2.637, 7.757], [1.788, 3.089, 7.28], [9.021, 5.977, 11.986], [5.706, 2.26, 6.99], [6.842, 6.506, 5.858], [4.738, 6.952, 12.886], [4.092, 10.24, 9.82], [9.516, 2.458, 11.584], [4.911, 5.529, 12.112], [5.434, 6.333, 10.696], [3.18, 2.404, 11.761], [9.67, 9.669, 11.328], [5.706, 1.08, 11.372], [1.488, 10.006, 10.067], [0.183, 0.215, 10.632], [9.043, 5.263, 10.536], [1.808, 2.898, 5.642], [3.081, 8.616, 6.502], [2.163, 0.25, 19.075], [2.146, 9.19, 22.742], [1.147, 0.679, 16.832], [5.647, 9.188, 22.738], [9.129, 3.002, 15.571], [0.325, 7.037, 18.603], [0.983, 9.647, 13.111], [3.897, 2.79, 22.304], [3.184, 2.793, 16.722], [2.597, 1.378, 15.497], [7.119, 2.033, 14.057], [5.706, 3.943, 15.526], [3.9, 4.26, 20.914], [7.399, 4.258, 20.922], [5.851, 4.497, 17.441], [2.155, 6.747, 22.687], [3.946, 8.288, 17.234], [0.396, 4.262, 20.926], [7.396, 2.786, 22.309], [3.169, 8.044, 10.72], [5.56, 0.359, 19.078], [9.146, 6.746, 22.694], [3.796, 6.844, 18.608], [0.518, 1.551, 18.589], [3.888, 0.371, 17.019], [6.398, 8.371, 18.068], [2.056, 8.104, 18.881], [2.15, 3.938, 22.734], [7.401, 1.533, 20.723], [5.606, 9.672, 16.869], [3.905, 6.788, 20.728], [0.389, 1.536, 20.728], [3.891, 5.334, 17.282], [5.649, 5.377, 21.21], [0.394, 9.508, 20.929], [7.4, 6.786, 20.732], [9.24, 8.149, 18.568], [3.895, 9.508, 20.922], [9.145, 3.937, 22.742], [2.008, 4.292, 17.449], [9.116, 4.437, 16.995], [3.898, 8.039, 22.315], [3.83, 1.691, 18.614], [0.396, 8.041, 22.322], [9.147, 5.378, 21.218], [2.2, 2.88, 18.979], [5.648, 1.494, 22.674], [7.397, 8.038, 22.318], [3.896, 1.533, 20.723], [9.153, 0.818, 18.973], [7.399, 9.505, 20.924], [5.648, 6.744, 22.688], [2.249, 9.407, 17.328], [0.395, 2.79, 22.312], [0.15, 3.284, 17.681], [5.648, 10.622, 21.205], [0.399, 6.789, 20.737], [9.145, 9.189, 22.746], [2.145, 10.625, 21.211], [5.644, 3.936, 22.735], [7.624, 7.015, 18.656], [9.33, 0.585, 14.202], [9.748, 5.41, 14.509], [9.235, 5.546, 19.044], [2.145, 1.498, 22.679], [9.145, 10.625, 21.212], [7.248, 1.51, 18.53], [2.15, 5.378, 21.212], [7.698, 3.371, 17.892], [9.143, 1.495, 22.685], [0.91, 8.05, 16.534], [5.406, 2.897, 18.54], [6.311, 8.174, 13.505], [9.387, 3.013, 13.125], [0.757, 6.745, 15.203], [4.156, 1.892, 14.156], [6.977, 0.594, 16.83], [5.528, 8.887, 11.662], [7.344, 6.656, 13.895], [1.3, 2.328, 14.354], [2.042, 7.319, 14.111], [5.646, 3.043, 14.053], [3.582, 1.46, 12.78], [2.713, 9.823, 15.115], [5.686, 5.836, 19.059], [0.656, 3.912, 13.931], [2.502, 9.016, 13.525], [2.095, 5.607, 19.045], [1.638, 4.89, 15.154], [7.49, 5.774, 17.009], [9.517, 9.567, 13.167], [9.821, 7.748, 13.955], [4.534, 7.694, 11.36], [0.326, 5.725, 17.001]]}, "run_times": ["melt and quench of 2 cells with the learned potential PET-MAD, 64 runs (166 atoms): 2,324 to 5,666 s each on 4 vCPUs (AMD EPYC, Intel Xeon).", "r²SCAN relaxation, 128 runs (166 atoms): 115 to 806 s each on 16 vCPUs (AMD EPYC, Intel Xeon).", "HSE06 single point, 4 runs (166 atoms): 637 to 804 s each on 16 vCPUs (AMD EPYC, Intel Xeon)."]}